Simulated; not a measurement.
{"formula": "MgPtF6", "space_group": "R-3", "property": "band gap", "method": {"name": "HSE06, without phonons or spin–orbit coupling, but for the values that name the coupling", "program": "dft", "known_error": "We have no test on such crystals, and in our tests on nine compounds of Pd, Pt or Ir without moments, none an oxide, fluoride or chloride, HSE06 missed the measured gap by 0.3 eV on average, either way."}, "notes": ["If this gap lies between the filled and the empty d levels of Pt, excitations within that shell can absorb light far below it.", "The change that spin–orbit coupling makes to the gap is from HSE06 made self-consistent with it.", "Coordinates of k are in the reciprocal axes of the conventional cell."], "values": {"band_gap_eV": 4.73, "gap_type": "direct", "valence_top_at": "zone-boundary point k = (0, 0.5, 1)", "conduction_bottom_at": "zone-boundary point k = (0, 0.5, 1)", "least_direct_gap_eV": 4.73, "band_gap_with_spin_orbit_eV": 4.6, "gap_type_with_spin_orbit": "indirect, but nearly direct", "least_direct_gap_with_spin_orbit_eV": 4.62}, "structure": {"cell": {"a": 4.985, "c": 13.666}, "sites": [["Mg", "3a", 0, 0, 0], ["Pt", "3b", 0, 0, 0.5], ["F", "18f", 0.0056, 0.3627, 0.2494]], "relaxed_in": "r²SCAN", "starting_structure": "a calculated one, made by putting other elements into a structure from the Materials Project or the Crystallography Open Database and relaxing it with the learned potential PET-OMat"}, "ground_state": {"method": "r²SCAN", "program": "dft", "energy_above_hull_meV_per_atom": 0, "band_gap_eV": 3.03, "band_gap_with_spin_orbit_eV": 2.89, "magnetic_order": "none"}, "run_times": {"this_property": ["HSE06 single point (8 atoms, 4×4×4 k-mesh): 5 s on 16 vCPUs (AMD EPYC).", "HSE06 single point with band energies (8 atoms, 50 k-points, bands at 2 k-points): 7 s on 16 vCPUs (AMD EPYC).", "HSE06+SOC single point with band energies (8 atoms, 50 k-points, bands at 2 k-points): 32 s on 16 vCPUs (AMD EPYC).", "Together these used 12 vCPU-minutes."]}}